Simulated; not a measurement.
{"formula": "FeSi4As4", "space_group": "P1", "property": "piezoelectric response", "method": {"name": "r²SCAN, from the Berry phases and stresses of strained cells, the Born charges and the vibrations at Γ, at 0 K", "program": "dft", "known_error": "In our tests of r²SCAN on three crystals like wurtzite, d₃₃ was 2 to 20% from the measured one, and a soft crystal's coefficients, or those whose electrons' and atoms' parts largely cancel, can be much further off."}, "notes": ["The coefficients are the independent ones of one domain, in Voigt's notation, with x along a and y in the plane of a and b. e is for a held strain, and d for a free crystal. Both change sign in the inverted crystal.", "The remaining notes are on the crystal's structure and ground state.", "r²SCAN puts the magnetic metals Cr, Fe and Co too low in energy beside many of their compounds, so one that has been made can seem unstable, most of all where that element is among its competing phases.", "The gap in r²SCAN is typically 20 to 30% too narrow, by our tests."], "caution": "Some of these results are doubtful; see the notes after them.", "values": {"largest_longitudinal_e_C_per_m2": 0.21, "largest_longitudinal_d_pC_per_N": 1.5, "largest_shear_d_pC_per_N": 3.0, "size_of_hydrostatic_d_pC_per_N": 0.5, "largest_longitudinal_g_mV_m_per_N": 8.3, "largest_thickness_coupling_k2_percent": 0.1, "largest_shear_thickness_coupling_k2_percent": 0.3, "largest_clamped_film_e31f_C_per_m2": 0.25, "largest_harvesting_figure_GPa": 0.33, "e_C_per_m2": {"e11": 0.18, "e12": 0.04, "e13": -0.13, "e14": 0.02, "e15": 0.04, "e16": -0.02, "e21": -0.04, "e22": 0.08, "e23": 0.07, "e24": 0.0, "e25": 0.05, "e26": 0.05, "e31": 0.01, "e32": 0.01, "e33": 0.08, "e34": 0.1, "e35": -0.14, "e36": 0.04}, "d_pC_per_N": {"d11": 1.4, "d12": 0.1, "d13": -1.2, "d14": 0.1, "d15": 0.4, "d16": -0.3, "d21": -0.5, "d22": 0.5, "d23": 0.4, "d24": -0.1, "d25": 0.5, "d26": 0.6, "d31": 0.0, "d32": -0.3, "d33": 0.6, "d34": 1.7, "d35": -1.6, "d36": 0.6}}, "structure": {"cell": {"a": 5.073, "b": 5.781, "c": 6.3, "alpha": 85.16, "beta": 68.42, "gamma": 70.17}, "sites": [["Fe", "1a", 0, 0, 0], ["Si", "1a", 0.2402, 0.3536, 0.4351], ["Si", "1a", 0.3345, 0.6206, 0.8926], ["Si", "1a", 0.6936, 0.7943, 0.2132], ["Si", "1a", 0.8551, 0.98, 0.7082], ["As", "1a", 0.1617, 0.0223, 0.3142], ["As", "1a", 0.3335, 0.2321, 0.7744], ["As", "1a", 0.6372, 0.4163, 0.1194], ["As", "1a", 0.7621, 0.6573, 0.5694]], "relaxed_in": "r²SCAN", "starting_structure": "a calculated one from the Alexandria database"}, "ground_state": {"method": "r²SCAN", "program": "dft", "energy_above_hull_meV_per_atom": 82, "magnetic_order": "none"}, "notes_on_the_results": {"notes": ["Elastic constants, with the atoms free and no field: C₁₁ = 186, C₁₂ = 50.1, C₁₃ = 65.9, C₂₂ = 208, C₂₃ = 36.3, C₃₃ = 198, C₄₄ = 78.7, C₅₅ = 99.4 and C₆₆ = 95.5 GPa, among others.", "The longitudinal e is largest in size along (x, y, z) = (−0.40, 0.17, 0.90), at +0.21 C/m². Of that, +0.25 comes from the electrons with the atoms held, and −0.04 from the atoms' shifts.", "A plate's most nearly longitudinal thickness vibration has a coupling k² of up to 0.1%, with the plate's normal along (x, y, z) = (−0.30, 0.27, 0.91). Along it, the static permittivity with the cell held is 20.7, and the stiffness against stretching is 189 GPa. A shear thickness vibration's k² is up to 0.3%, with the normal along (x, y, z) = (−0.78, 0.33, 0.53). Its motion is along (x, y, z) = (0.62, 0.09, 0.78), with an e of 0.19 C/m² in size and a stiffness at zero field of 63.0 GPa. The static permittivity along that normal is 21.3.", "In a film that its substrate holds in the plane, the transverse coefficient e₃₁,f, which is the charge on its faces for a stretch in the plane, is up to 0.25 C/m² in size, with the film's normal along (x, y, z) = (−0.52, 0.00, 0.85). With that normal, e₃₁,f is −0.25 C/m² for a stretch along (x, y, z) = (0.76, −0.46, 0.46), against −0.02 for one across that. Of the −0.25, −0.43 comes from the electrons with the atoms held, and +0.18 from the atoms' shifts, to which the vibration at 341 cm⁻¹ (78% Si and 21% As, by kinetic energy) gives +0.13. The harvesting figure e₃₁,f²/ε is up to 0.33 GPa, with the normal along (x, y, z) = (−0.52, 0.00, 0.86), where the film's relative permittivity is 21.1.", "In size, the largest longitudinal d is 1.5 pC/N, along (x, y, z) = (−0.36, 0.22, 0.91). The largest voltage coefficient g of a plate with electrodes on its faces, which is d over the free crystal's permittivity, both along its normal, is 8.3 mV m/N, along (x, y, z) = (0.98, −0.20, 0.04). The largest shear coefficient of any cut is 3.0 pC/N in size, with the field along (x, y, z) = (−0.79, 0.30, 0.54), and the shear in a plane that contains the field. The hydrostatic coefficient, which is the polarisation that an equal pressure on all sides gives, is 0.5 pC/N in size.", "A run warned that its k-mesh is coarse for the Berry phase, since the states at two neighbouring points overlap by only 0.79. So e and the figures that follow from it may be off, by an amount that we haven't tested."]}, "run_times": {"this_property": ["r²SCAN DFPT Γ-point phonons, permittivity and Born charges with their ground state (9 atoms, 150 k-points, further k-points of its own for the field's response): 55 s on 16 vCPUs (AMD EPYC).", "r²SCAN single point with Berry-phase polarisation, 13 runs (9 atoms, 252 k-points): 15 to 26 s each on 16 vCPUs (Intel Xeon), summing to 4.0 min.", "Together these used 78 vCPU-minutes."]}}